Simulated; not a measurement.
{"formula": "ZrTi2AgC", "space_group": "P4/mmm", "property": "Bader charges", "method": {"name": "r²SCAN, with Bader's analysis of the density", "program": "our DFT code", "known_error": "In our tests on over 100 crystals, our DFT code's and VASP's mean charges of an element differed by 0.01 e in the median, and by about 0.3 e at most, in perchlorates, where our DFT code's match a calculation with all the electrons."}, "notes": ["A Bader charge is not an oxidation state: in a salt it's usually smaller, and in an alloy it also counts how the atoms share the space.", "Our own script averages the atoms' charges, and gives any maximum of the density on a bond between two like atoms of a non-metal or metalloid to those atoms.", "Electrons between the atoms, as in an electride, count as an atom's unless the density has a maximum there."], "values": {"mean_charges_e": {"Zr": 1.6, "Ti": 1.35, "Ag": -1.93, "C": -2.38}, "mean_basin_volumes_Å3": {"Zr": 14.3, "Ti": 11.5, "Ag": 28.3, "C": 14.4}}, "structure": {"cell": {"a": 4.218, "c": 4.499}, "sites": [["Zr", "1a", 0, 0, 0], ["Ti", "2e", 0, 0.5, 0.5], ["Ag", "1c", 0.5, 0.5, 0], ["C", "1b", 0, 0, 0.5]], "relaxed_in": "r²SCAN", "starting_structure": "a calculated one from the Alexandria database"}, "ground_state": {"method": "r²SCAN", "program": "our DFT code", "energy_above_hull_meV_per_atom": 91, "magnetic_order": "none"}, "run_times": {"this_property": ["Our DFT code, r²SCAN single point with Bader charges (5 atoms, 1,134 k-points): 15 s on 4 vCPUs (Intel Xeon)."]}}